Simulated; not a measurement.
{"material": "amorphous Ti₀.₆Si₀.₄O₂ on GaN", "family": "amorphous insulators on GaN and silicon carbide", "design": {"channel": "GaN", "host": "Ti", "guest": "Si", "share": 0.4, "nitrogen": 0}, "what": "one periodic stack of amorphous Ti₀.₆Si₀.₄O₂ and GaN(0001), with two interfaces", "formula": "Ga120Ti23H18N120O85Si15", "method": "Quenched from the melt with the learned potential PET-MAD, and partly relaxed in r²SCAN with the channel's inner planes held. The barriers use this stack's line-up, HSE06 edges for the channel, and dielectric-dependent PBE0 edges for the vibrating glass. The channel is two mirrored halves, whose backs are capped with hydrogen and face each other across a gap.", "check_against_measurements": {"summary": "Barriers for holes were compared with 18 photoemission values from three groups, mostly of simple oxides on GaN. A change of insulator within one group's values was 0.63 eV off, against 1.03 eV for predicting no change, but among the metal oxides alone it was hardly better than predicting no change. Barriers for electrons failed the same check (1.6 eV off, no better than no change), and oxynitrides, the interface's own dipole and the other properties are unchecked.", "properties": {"barrier for holes": {"bar": "missed, with an error in a change of 0.63 eV, where 0.5 was allowed and predicting no change gives 1.03", "least_change_taken_as_resolved": "0.65 eV"}}, "failed": {"barrier for electrons": "an error in a change of 1.63 eV, against a bar of 0.50 and 1.60 for predicting no change"}}, "known_limit": "Against 12 measured cases on GaN and SiC, ten of this method's conduction edges were within about 0.8 eV, as often high as low. MgO's was about 3 eV too low, and that of an oxide of Al and Ti 1.5 eV too high. So a change in the barrier for electrons between insulators was no better than predicting none.", "caveats": ["By our own rule, a cell is partly crystallised if its cations' strongest Bragg peak is over half a perfect crystal's. Glassy ones have 0.15 to 0.4 of it, and some lie between.", "The hybrid's gaps of these glasses can miss those of real films by about 2 eV either way. Silica's is 9.9 eV against a measured 8.9 (Afanas'ev and Stesmans, 2000), and MgO's barriers on GaN are 2.3 eV for holes and 0.1 for electrons, against a measured 1.2 and 2.8 (Supardan and colleagues, 2019)."], "against_photoemission": "This very pair wasn't compared. In the check's TiO₂ on GaN, the insulator's conduction edge over the channel's valence edge is 0.53 eV above one group's measured value, and the barrier for holes is 0.34 eV above one group's measured value. This design may miss by another amount.", "quench_ps": 13.8, "partly_crystallised": false, "strongest_bragg_peak_of_the_cations": 0.206, "barriers_ev": {"electrons": 1.152, "holes": 1.812}, "r2scan_gap_at_one_k_point_ev": 1.769, "largest_force_left_ev_angstrom": 0.053, "structure_from_learned_potential": {"lattice_angstrom": [[9.567, 5.524, 0.0], [-9.567, 5.524, 0.0], [0.0, 0.0, 45.914]], "sites_fractional": [["Ga", 0.0047, 0.5057, 0.6101], ["Ga", 0.1674, 0.8358, 0.6107], ["Ga", 0.998, 0.9976, 0.6132], ["Ga", 0.1656, 0.3352, 0.6108], ["Ga", 0.3321, 0.6703, 0.6092], ["Ga", 0.3302, 0.1653, 0.6133], ["Ga", 0.4991, 0.5038, 0.61], ["Ga", 0.6655, 0.8348, 0.6107], ["Ga", 0.502, 0.0027, 0.6119], ["Ga", 0.6626, 0.335, 0.6093], ["Ga", 0.8371, 0.6685, 0.6097], ["Ga", 0.8313, 0.1826, 0.6138], ["N", 0.1672, 0.6707, 0.5959], ["N", 0.3357, 0.0031, 0.5979], ["N", 0.1642, 0.1653, 0.5984], ["N", 0.3325, 0.5017, 0.5964], ["N", 0.5009, 0.8367, 0.5964], ["N", 0.4943, 0.3336, 0.5973], ["N", 0.669, 0.6683, 0.5968], ["N", 0.8332, 0.0094, 0.6004], ["N", 0.6643, 0.1705, 0.5963], ["N", 0.8327, 0.4996, 0.5964], ["N", 0.9999, 0.8357, 0.5956], ["N", 0.999, 0.3362, 0.5971], ["Ga", 0.1665, 0.6674, 0.5541], ["Ga", 0.334, 0.0007, 0.5553], ["Ga", 0.1664, 0.1658, 0.5555], ["Ga", 0.333, 0.4999, 0.5543], ["Ga", 0.5003, 0.8343, 0.5544], ["Ga", 0.4986, 0.3327, 0.5547], ["Ga", 0.6673, 0.6669, 0.5544], ["Ga", 0.8341, 0.0023, 0.5562], ["Ga", 0.6666, 0.1667, 0.5545], ["Ga", 0.8334, 0.5, 0.5543], ["Ga", 0.0002, 0.834, 0.5543], ["Ga", 0.9992, 0.333, 0.5548], ["N", 0.0, 0.5, 0.5406], ["N", 0.1667, 0.8333, 0.5406], ["N", 0.0, 0.0, 0.5406], ["N", 0.1667, 0.3333, 0.5406], ["N", 0.3333, 0.6667, 0.5406], ["N", 0.3333, 0.1667, 0.5406], ["N", 0.5, 0.5, 0.5406], ["N", 0.6667, 0.8333, 0.5406], ["N", 0.5, 0.0, 0.5406], ["N", 0.6667, 0.3333, 0.5406], ["N", 0.8333, 0.6667, 0.5406], ["N", 0.8333, 0.1667, 0.5406], ["Ga", 0.0, 0.5, 0.498], ["Ga", 0.1667, 0.8333, 0.498], ["Ga", 0.0, 0.0, 0.498], ["Ga", 0.1667, 0.3333, 0.498], ["Ga", 0.3333, 0.6667, 0.498], ["Ga", 0.3333, 0.1667, 0.498], ["Ga", 0.5, 0.5, 0.498], ["Ga", 0.6667, 0.8333, 0.498], ["Ga", 0.5, 0.0, 0.498], ["Ga", 0.6667, 0.3333, 0.498], ["Ga", 0.8333, 0.6667, 0.498], ["Ga", 0.8333, 0.1667, 0.498], ["N", 0.1667, 0.6667, 0.484], ["N", 0.3333, 1.0, 0.484], ["N", 0.1667, 0.1667, 0.484], ["N", 0.3333, 0.5, 0.484], ["N", 0.5, 0.8333, 0.484], ["N", 0.5, 0.3333, 0.484], ["N", 0.6667, 0.6667, 0.484], ["N", 0.8333, 1.0, 0.484], ["N", 0.6667, 0.1667, 0.484], ["N", 0.8333, 0.5, 0.484], ["N", 0.0, 0.8333, 0.484], ["N", 1.0, 0.3333, 0.484], ["Ga", 0.1667, 0.6667, 0.4414], ["Ga", 0.3333, 1.0, 0.4414], ["Ga", 0.1667, 0.1667, 0.4414], ["Ga", 0.3333, 0.5, 0.4414], ["Ga", 0.5, 0.8333, 0.4414], ["Ga", 0.5, 0.3333, 0.4414], ["Ga", 0.6667, 0.6667, 0.4414], ["Ga", 0.8333, 1.0, 0.4414], ["Ga", 0.6667, 0.1667, 0.4414], ["Ga", 0.8333, 0.5, 0.4414], ["Ga", 0.0, 0.8333, 0.4414], ["Ga", 1.0, 0.3333, 0.4414], ["N", 0.0, 0.5, 0.4275], ["N", 0.1667, 0.8333, 0.4275], ["N", 0.0, 0.0, 0.4275], ["N", 0.1667, 0.3333, 0.4275], ["N", 0.3333, 0.6667, 0.4275], ["N", 0.3333, 0.1667, 0.4275], ["N", 0.5, 0.5, 0.4275], ["N", 0.6667, 0.8333, 0.4275], ["N", 0.5, 0.0, 0.4275], ["N", 0.6667, 0.3333, 0.4275], ["N", 0.8333, 0.6667, 0.4275], ["N", 0.8333, 0.1667, 0.4275], ["Ga", 0.0, 0.5, 0.3848], ["Ga", 0.1667, 0.8333, 0.3848], ["Ga", 0.0, 0.0, 0.3848], ["Ga", 0.1667, 0.3333, 0.3848], ["Ga", 0.3333, 0.6667, 0.3848], ["Ga", 0.3333, 0.1667, 0.3848], ["Ga", 0.5, 0.5, 0.3848], ["Ga", 0.6667, 0.8333, 0.3848], ["Ga", 0.5, 0.0, 0.3848], ["Ga", 0.6667, 0.3333, 0.3848], ["Ga", 0.8333, 0.6667, 0.3848], ["Ga", 0.8333, 0.1667, 0.3848], ["N", 0.1667, 0.6667, 0.3709], ["N", 0.3333, 1.0, 0.3709], ["N", 0.1667, 0.1667, 0.3709], ["N", 0.3333, 0.5, 0.3709], ["N", 0.5, 0.8333, 0.3709], ["N", 0.5, 0.3333, 0.3709], ["N", 0.6667, 0.6667, 0.3709], ["N", 0.8333, 1.0, 0.3709], ["N", 0.6667, 0.1667, 0.3709], ["N", 0.8333, 0.5, 0.3709], ["N", 0.0, 0.8333, 0.3709], ["N", 1.0, 0.3333, 0.3709], ["H", 0.3333, 1.0, 0.3487], ["H", 0.1667, 0.1667, 0.3487], ["H", 0.3333, 0.5, 0.3487], ["H", 0.5, 0.8333, 0.3487], ["H", 0.6667, 0.6667, 0.3487], ["H", 0.6667, 0.1667, 0.3487], ["H", 0.8333, 0.5, 0.3487], ["H", 0.0, 0.8333, 0.3487], ["H", 1.0, 0.3333, 0.3487], ["Ga", 0.9983, 0.4992, 0.0043], ["Ga", 0.1668, 0.8334, 0.0048], ["Ga", 0.9939, 0.9977, 1.0], ["Ga", 0.1643, 0.3362, 0.9997], ["Ga", 0.3321, 0.6644, 0.0012], ["Ga", 0.33, 0.1689, 0.0019], ["Ga", 0.504, 0.5054, 0.9995], ["Ga", 0.6647, 0.8462, 0.9985], ["Ga", 0.4934, 0.9995, 0.0012], ["Ga", 0.6657, 0.3326, 0.9993], ["Ga", 0.8346, 0.6699, 0.0014], ["Ga", 0.834, 0.1724, 0.9985], ["N", 0.1677, 0.6667, 0.0159], ["N", 0.3306, 0.0027, 0.0157], ["N", 0.1606, 0.1667, 0.0133], ["N", 0.3349, 0.4981, 0.014], ["N", 0.4954, 0.8339, 0.0146], ["N", 0.4997, 0.3353, 0.0134], ["N", 0.67, 0.6783, 0.0126], ["N", 0.8324, 0.0061, 0.0136], ["N", 0.6636, 0.165, 0.0134], ["N", 0.8291, 0.5003, 0.0147], ["N", 0.0002, 0.8357, 0.0154], ["N", 0.9989, 0.3341, 0.0155], ["Ga", 0.1676, 0.6664, 0.0578], ["Ga", 0.3339, 0.0008, 0.0577], ["Ga", 0.1652, 0.1666, 0.0562], ["Ga", 0.3335, 0.4992, 0.0564], ["Ga", 0.4999, 0.8334, 0.0567], ["Ga", 0.5006, 0.334, 0.0562], ["Ga", 0.667, 0.669, 0.0559], ["Ga", 0.8329, 0.001, 0.056], ["Ga", 0.6671, 0.1666, 0.0561], ["Ga", 0.832, 0.4997, 0.057], ["Ga", 0.9995, 0.834, 0.0574], ["Ga", 0.9998, 0.3323, 0.0571], ["N", 0.0, 0.5, 0.0705], ["N", 0.1667, 0.8333, 0.0705], ["N", 0.0, 0.0, 0.0705], ["N", 0.1667, 0.3333, 0.0705], ["N", 0.3333, 0.6667, 0.0705], ["N", 0.3333, 0.1667, 0.0705], ["N", 0.5, 0.5, 0.0705], ["N", 0.6667, 0.8333, 0.0705], ["N", 0.5, 0.0, 0.0705], ["N", 0.6667, 0.3333, 0.0705], ["N", 0.8333, 0.6667, 0.0705], ["N", 0.8333, 0.1667, 0.0705], ["Ga", 0.0, 0.5, 0.1131], ["Ga", 0.1667, 0.8333, 0.1131], ["Ga", 0.0, 0.0, 0.1131], ["Ga", 0.1667, 0.3333, 0.1131], ["Ga", 0.3333, 0.6667, 0.1131], ["Ga", 0.3333, 0.1667, 0.1131], ["Ga", 0.5, 0.5, 0.1131], ["Ga", 0.6667, 0.8333, 0.1131], ["Ga", 0.5, 0.0, 0.1131], ["Ga", 0.6667, 0.3333, 0.1131], ["Ga", 0.8333, 0.6667, 0.1131], ["Ga", 0.8333, 0.1667, 0.1131], ["N", 0.1667, 0.6667, 0.1271], ["N", 0.3333, 1.0, 0.1271], ["N", 0.1667, 0.1667, 0.1271], ["N", 0.3333, 0.5, 0.1271], ["N", 0.5, 0.8333, 0.1271], ["N", 0.5, 0.3333, 0.1271], ["N", 0.6667, 0.6667, 0.1271], ["N", 0.8333, 1.0, 0.1271], ["N", 0.6667, 0.1667, 0.1271], ["N", 0.8333, 0.5, 0.1271], ["N", 0.0, 0.8333, 0.1271], ["N", 1.0, 0.3333, 0.1271], ["Ga", 0.1667, 0.6667, 0.1697], ["Ga", 0.3333, 1.0, 0.1697], ["Ga", 0.1667, 0.1667, 0.1697], ["Ga", 0.3333, 0.5, 0.1697], ["Ga", 0.5, 0.8333, 0.1697], ["Ga", 0.5, 0.3333, 0.1697], ["Ga", 0.6667, 0.6667, 0.1697], ["Ga", 0.8333, 1.0, 0.1697], ["Ga", 0.6667, 0.1667, 0.1697], ["Ga", 0.8333, 0.5, 0.1697], ["Ga", 0.0, 0.8333, 0.1697], ["Ga", 1.0, 0.3333, 0.1697], ["N", 0.0, 0.5, 0.1836], ["N", 0.1667, 0.8333, 0.1836], ["N", 0.0, 0.0, 0.1836], ["N", 0.1667, 0.3333, 0.1836], ["N", 0.3333, 0.6667, 0.1836], ["N", 0.3333, 0.1667, 0.1836], ["N", 0.5, 0.5, 0.1836], ["N", 0.6667, 0.8333, 0.1836], ["N", 0.5, 0.0, 0.1836], ["N", 0.6667, 0.3333, 0.1836], ["N", 0.8333, 0.6667, 0.1836], ["N", 0.8333, 0.1667, 0.1836], ["Ga", 0.0, 0.5, 0.2263], ["Ga", 0.1667, 0.8333, 0.2263], ["Ga", 0.0, 0.0, 0.2263], ["Ga", 0.1667, 0.3333, 0.2263], ["Ga", 0.3333, 0.6667, 0.2263], ["Ga", 0.3333, 0.1667, 0.2263], ["Ga", 0.5, 0.5, 0.2263], ["Ga", 0.6667, 0.8333, 0.2263], ["Ga", 0.5, 0.0, 0.2263], ["Ga", 0.6667, 0.3333, 0.2263], ["Ga", 0.8333, 0.6667, 0.2263], ["Ga", 0.8333, 0.1667, 0.2263], ["N", 0.1667, 0.6667, 0.2402], ["N", 0.3333, 1.0, 0.2402], ["N", 0.1667, 0.1667, 0.2402], ["N", 0.3333, 0.5, 0.2402], ["N", 0.5, 0.8333, 0.2402], ["N", 0.5, 0.3333, 0.2402], ["N", 0.6667, 0.6667, 0.2402], ["N", 0.8333, 1.0, 0.2402], ["N", 0.6667, 0.1667, 0.2402], ["N", 0.8333, 0.5, 0.2402], ["N", 0.0, 0.8333, 0.2402], ["N", 1.0, 0.3333, 0.2402], ["H", 0.3333, 1.0, 0.2624], ["H", 0.1667, 0.1667, 0.2624], ["H", 0.3333, 0.5, 0.2624], ["H", 0.5, 0.8333, 0.2624], ["H", 0.6667, 0.6667, 0.2624], ["H", 0.6667, 0.1667, 0.2624], ["H", 0.8333, 0.5, 0.2624], ["H", 0.0, 0.8333, 0.2624], ["H", 1.0, 0.3333, 0.2624], ["O", 0.0185, 0.6962, 0.917], ["Ti", 0.9844, 0.5481, 0.8864], ["O", 0.6151, 0.1585, 0.9138], ["Ti", 0.5856, 0.7827, 0.8347], ["O", 0.6761, 0.323, 0.9603], ["O", 0.0522, 0.3421, 0.7019], ["O", 0.1444, 0.5339, 0.9153], ["O", 0.663, 0.3747, 0.6497], ["O", 0.1586, 0.8122, 0.9629], ["O", 0.7879, 0.8303, 0.7521], ["Ti", 0.0366, 0.261, 0.8689], ["O", 0.149, 0.2367, 0.7984], ["O", 0.8894, 0.1543, 0.8419], ["O", 0.5371, 0.0195, 0.6508], ["O", 0.1108, 0.9774, 0.9164], ["O", 0.1632, 0.8981, 0.7549], ["Ti", 0.0111, 0.0863, 0.8156], ["O", 0.7171, 0.5411, 0.6938], ["O", 0.0753, 0.6567, 0.7735], ["O", 0.8876, 0.6582, 0.7442], ["O", 0.1259, 0.4973, 0.8071], ["Si", 0.0214, 0.4952, 0.7818], ["Ti", 0.5936, 0.5568, 0.9239], ["O", 0.9376, 0.9355, 0.9619], ["Ti", 0.3322, 0.6315, 0.9242], ["O", 0.6464, 0.9166, 0.9619], ["Ti", 0.2093, 0.0636, 0.8796], ["Si", 0.2967, 0.045, 0.7426], ["Ti", 0.9275, 0.8294, 0.9324], ["Si", 0.0249, 0.661, 0.9506], ["O", 0.2685, 0.0389, 0.7079], ["O", 0.754, 0.7366, 0.9189], ["Ti", 0.2932, 0.8364, 0.8486], ["O", 0.1454, 0.3497, 0.9604], ["Si", 0.6041, 0.1078, 0.7363], ["O", 0.4428, 0.8248, 0.9156], ["Si", 0.7072, 0.3384, 0.7817], ["O", 0.8642, 0.4204, 0.7949], ["O", 0.6323, 0.7867, 0.6492], ["O", 0.8894, 0.6746, 0.9619], ["O", 0.4399, 0.5582, 0.9108], ["O", 0.6441, 0.4434, 0.7789], ["Ti", 0.8477, 0.4749, 0.668], ["Ti", 0.0109, 0.3463, 0.9383], ["O", 0.6439, 0.2139, 0.861], ["O", 0.9078, 0.6912, 0.8162], ["O", 0.6177, 0.2217, 0.807], ["O", 0.7122, 0.721, 0.8471], ["Si", 0.0087, 0.8197, 0.6624], ["O", 0.1849, 0.2086, 0.6931], ["O", 0.0143, 0.4101, 0.7529], ["O", 0.7554, 0.0278, 0.6788], ["O", 0.796, 0.2414, 0.6514], ["O", 0.2993, 0.1353, 0.9622], ["Si", 0.3015, 0.2693, 0.7869], ["Si", 0.6985, 0.3298, 0.926], ["O", 0.8749, 0.4282, 0.7042], ["Si", 0.0193, 0.4486, 0.7184], ["O", 0.1647, 0.6706, 0.8656], ["O", 0.9995, 0.2348, 0.9063], ["O", 0.1854, 0.9176, 0.8622], ["Si", 0.5035, 0.123, 0.8832], ["Ti", 0.7108, 0.908, 0.7725], ["O", 0.3305, 0.6739, 0.6488], ["O", 0.4431, 0.0485, 0.7471], ["O", 0.3845, 0.251, 0.8142], ["Ti", 0.7721, 0.7009, 0.7225], ["O", 0.0972, 0.1198, 0.8603], ["Ti", 0.0612, 0.7323, 0.7305], ["O", 0.6245, 0.1421, 0.7017], ["Si", 0.6735, 0.1109, 0.6704], ["Si", 0.3067, 0.1725, 0.6871], ["O", 0.2183, 0.3998, 0.8579], ["Ti", 0.5628, 0.9702, 0.9364], ["Ti", 0.5651, 0.5537, 0.7728], ["O", 0.1233, 0.6184, 0.7167], ["O", 0.3891, 0.7042, 0.8416], ["O", 0.2934, 0.1705, 0.7601], ["O", 0.5881, 0.5912, 0.7357], ["O", 0.8767, 0.6678, 0.6497], ["O", 0.3431, 0.6526, 0.962], ["O", 0.7973, 0.8274, 0.6949], ["O", 0.8614, 0.4033, 0.9149], ["O", 0.3824, 0.4333, 0.778], ["O", 0.2347, 0.8425, 0.813], ["Ti", 0.5634, 0.4239, 0.6751], ["O", 0.4164, 0.1989, 0.8687], ["O", 0.4573, 0.9792, 0.8637], ["Ti", 0.196, 0.5353, 0.8433], ["O", 0.6245, 0.4122, 0.912], ["O", 0.4436, 0.991, 0.9611], ["O", 0.0183, 0.5241, 0.9639], ["O", 0.3463, 0.1767, 0.6532], ["O", 0.0011, 0.5152, 0.65], ["O", 0.5975, 0.719, 0.7946], ["Ti", 0.691, 0.0743, 0.8424], ["Ti", 0.2699, 0.9944, 0.9411], ["O", 0.8689, 0.0333, 0.791], ["O", 0.0075, 0.7885, 0.6975], ["O", 0.3647, 0.0483, 0.9077], ["O", 0.6525, 0.4712, 0.8374], ["O", 0.1484, 0.339, 0.6493], ["O", 0.6619, 0.9285, 0.8636], ["O", 0.0646, 0.9621, 0.807], ["O", 0.9852, 0.9463, 0.6516], ["O", 0.492, 0.5105, 0.6512], ["O", 0.8721, 0.6012, 0.8689], ["Si", 0.789, 0.6284, 0.8418], ["O", 0.62, 0.9454, 0.8124], ["Ti", 0.0714, 0.8064, 0.7956], ["Ti", 0.5407, 0.2873, 0.8341], ["Ti", 0.4337, 0.6371, 0.6714], ["O", 0.5554, 0.5274, 0.9611], ["O", 0.3177, 0.487, 0.6935], ["O", 0.1546, 0.8413, 0.6499], ["O", 0.6511, 0.9985, 0.7479], ["Si", 0.6868, 0.8626, 0.6808], ["O", 0.5369, 0.7773, 0.6978], ["Si", 0.1765, 0.3449, 0.6833], ["O", 0.8624, 0.2208, 0.9598], ["O", 0.6983, 0.258, 0.7522], ["O", 0.4524, 0.298, 0.7014], ["O", 0.0042, 0.4199, 0.8629]]}, "structure_after_r2scan": {"lattice_angstrom": [[9.567, 5.524, 0.0], [-9.567, 5.524, 0.0], [0.0, 0.0, 45.914]], "sites_fractional": [["Ga", 0.0043, 0.5019, 0.6095], ["Ga", 0.1702, 0.835, 0.6096], ["Ga", 0.9998, 0.9959, 0.6131], ["Ga", 0.1654, 0.3323, 0.6105], ["Ga", 0.3332, 0.6678, 0.6094], ["Ga", 0.333, 0.1642, 0.6133], ["Ga", 0.4999, 0.5011, 0.6093], ["Ga", 0.6662, 0.8309, 0.6114], ["Ga", 0.5053, 0.0006, 0.6123], ["Ga", 0.6668, 0.3327, 0.6086], ["Ga", 0.8392, 0.6675, 0.6093], ["Ga", 0.833, 0.1761, 0.6136], ["N", 0.1684, 0.6681, 0.596], ["N", 0.3396, 0.0032, 0.5979], ["N", 0.1668, 0.1634, 0.5985], ["N", 0.333, 0.4992, 0.5965], ["N", 0.5024, 0.8338, 0.5968], ["N", 0.4975, 0.3319, 0.5974], ["N", 0.6701, 0.6659, 0.5969], ["N", 0.834, 0.0043, 0.6002], ["N", 0.6665, 0.1676, 0.5963], ["N", 0.8345, 0.4991, 0.596], ["N", 0.0016, 0.8345, 0.5954], ["N", 0.9994, 0.3331, 0.5967], ["Ga", 0.1668, 0.667, 0.554], ["Ga", 0.3351, 0.0012, 0.5552], ["Ga", 0.1667, 0.1655, 0.5555], ["Ga", 0.3328, 0.4997, 0.5543], ["Ga", 0.5006, 0.8341, 0.5547], ["Ga", 0.4989, 0.3324, 0.5547], ["Ga", 0.6675, 0.6669, 0.5544], ["Ga", 0.834, 0.0014, 0.5561], ["Ga", 0.6667, 0.1661, 0.5545], ["Ga", 0.8337, 0.5001, 0.554], ["Ga", 0.0003, 0.834, 0.554], ["Ga", 0.9991, 0.3326, 0.5546], ["N", 0.0, 0.5, 0.5406], ["N", 0.1667, 0.8333, 0.5406], ["N", 0.0, 0.0, 0.5406], ["N", 0.1667, 0.3333, 0.5406], ["N", 0.3333, 0.6667, 0.5406], ["N", 0.3333, 0.1667, 0.5406], ["N", 0.5, 0.5, 0.5406], ["N", 0.6667, 0.8333, 0.5406], ["N", 0.5, 0.0, 0.5406], ["N", 0.6667, 0.3333, 0.5406], ["N", 0.8333, 0.6667, 0.5406], ["N", 0.8333, 0.1667, 0.5406], ["Ga", 0.0, 0.5, 0.498], ["Ga", 0.1667, 0.8333, 0.498], ["Ga", 0.0, 0.0, 0.498], ["Ga", 0.1667, 0.3333, 0.498], ["Ga", 0.3333, 0.6667, 0.498], ["Ga", 0.3333, 0.1667, 0.498], ["Ga", 0.5, 0.5, 0.498], ["Ga", 0.6667, 0.8333, 0.498], ["Ga", 0.5, 0.0, 0.498], ["Ga", 0.6667, 0.3333, 0.498], ["Ga", 0.8333, 0.6667, 0.498], ["Ga", 0.8333, 0.1667, 0.498], ["N", 0.1667, 0.6667, 0.484], ["N", 0.3333, 1.0, 0.484], ["N", 0.1667, 0.1667, 0.484], ["N", 0.3333, 0.5, 0.484], ["N", 0.5, 0.8333, 0.484], ["N", 0.5, 0.3333, 0.484], ["N", 0.6667, 0.6667, 0.484], ["N", 0.8333, 1.0, 0.484], ["N", 0.6667, 0.1667, 0.484], ["N", 0.8333, 0.5, 0.484], ["N", 0.0, 0.8333, 0.484], ["N", 1.0, 0.3333, 0.484], ["Ga", 0.1667, 0.6667, 0.4414], ["Ga", 0.3333, 1.0, 0.4414], ["Ga", 0.1667, 0.1667, 0.4414], ["Ga", 0.3333, 0.5, 0.4414], ["Ga", 0.5, 0.8333, 0.4414], ["Ga", 0.5, 0.3333, 0.4414], ["Ga", 0.6667, 0.6667, 0.4414], ["Ga", 0.8333, 1.0, 0.4414], ["Ga", 0.6667, 0.1667, 0.4414], ["Ga", 0.8333, 0.5, 0.4414], ["Ga", 0.0, 0.8333, 0.4414], ["Ga", 1.0, 0.3333, 0.4414], ["N", 0.0, 0.5, 0.4275], ["N", 0.1667, 0.8333, 0.4275], ["N", 0.0, 0.0, 0.4275], ["N", 0.1667, 0.3333, 0.4275], ["N", 0.3333, 0.6667, 0.4275], ["N", 0.3333, 0.1667, 0.4275], ["N", 0.5, 0.5, 0.4275], ["N", 0.6667, 0.8333, 0.4275], ["N", 0.5, 0.0, 0.4275], ["N", 0.6667, 0.3333, 0.4275], ["N", 0.8333, 0.6667, 0.4275], ["N", 0.8333, 0.1667, 0.4275], ["Ga", 0.0, 0.5, 0.3848], ["Ga", 0.1667, 0.8333, 0.3848], ["Ga", 0.0, 0.0, 0.3848], ["Ga", 0.1667, 0.3333, 0.3848], ["Ga", 0.3333, 0.6667, 0.3848], ["Ga", 0.3333, 0.1667, 0.3848], ["Ga", 0.5, 0.5, 0.3848], ["Ga", 0.6667, 0.8333, 0.3848], ["Ga", 0.5, 0.0, 0.3848], ["Ga", 0.6667, 0.3333, 0.3848], ["Ga", 0.8333, 0.6667, 0.3848], ["Ga", 0.8333, 0.1667, 0.3848], ["N", 0.1667, 0.6667, 0.3709], ["N", 0.3333, 1.0, 0.3709], ["N", 0.1667, 0.1667, 0.3709], ["N", 0.3333, 0.5, 0.3709], ["N", 0.5, 0.8333, 0.3709], ["N", 0.5, 0.3333, 0.3709], ["N", 0.6667, 0.6667, 0.3709], ["N", 0.8333, 1.0, 0.3709], ["N", 0.6667, 0.1667, 0.3709], ["N", 0.8333, 0.5, 0.3709], ["N", 0.0, 0.8333, 0.3709], ["N", 1.0, 0.3333, 0.3709], ["H", 0.3333, 1.0, 0.3487], ["H", 0.1667, 0.1667, 0.3487], ["H", 0.3333, 0.5, 0.3487], ["H", 0.5, 0.8333, 0.3487], ["H", 0.6667, 0.6667, 0.3487], ["H", 0.6667, 0.1667, 0.3487], ["H", 0.8333, 0.5, 0.3487], ["H", 0.0, 0.8333, 0.3487], ["H", 1.0, 0.3333, 0.3487], ["Ga", 0.9991, 0.4971, 0.0038], ["Ga", 0.167, 0.8314, 0.0044], ["Ga", 0.9936, 0.9952, 0.9996], ["Ga", 0.1655, 0.3344, 0.9992], ["Ga", 0.3333, 0.6628, 0.0011], ["Ga", 0.3299, 0.1667, 0.0012], ["Ga", 0.505, 0.5034, 0.9992], ["Ga", 0.665, 0.8437, 0.9979], ["Ga", 0.4939, 0.998, 0.0009], ["Ga", 0.6662, 0.3306, 0.9988], ["Ga", 0.8352, 0.6676, 0.001], ["Ga", 0.8349, 0.1707, 0.9982], ["N", 0.1683, 0.6651, 0.0156], ["N", 0.331, 0.0009, 0.0154], ["N", 0.161, 0.1645, 0.013], ["N", 0.3361, 0.4964, 0.0139], ["N", 0.4967, 0.833, 0.0143], ["N", 0.5002, 0.333, 0.0131], ["N", 0.6707, 0.6764, 0.0124], ["N", 0.8324, 0.0037, 0.0133], ["N", 0.6645, 0.1635, 0.0132], ["N", 0.8298, 0.4982, 0.0144], ["N", 0.0005, 0.8336, 0.0152], ["N", 0.0002, 0.3327, 0.0151], ["Ga", 0.1676, 0.6663, 0.0577], ["Ga", 0.3339, 0.0007, 0.0575], ["Ga", 0.1652, 0.1664, 0.056], ["Ga", 0.3336, 0.4988, 0.0563], ["Ga", 0.5001, 0.8335, 0.0565], ["Ga", 0.5006, 0.3336, 0.0561], ["Ga", 0.6671, 0.6689, 0.0558], ["Ga", 0.8328, 0.0007, 0.0559], ["Ga", 0.6671, 0.1664, 0.0559], ["Ga", 0.832, 0.4994, 0.0568], ["Ga", 0.9995, 0.8338, 0.0573], ["Ga", 0.9999, 0.3321, 0.057], ["N", 0.0, 0.5, 0.0705], ["N", 0.1667, 0.8333, 0.0705], ["N", 0.0, 0.0, 0.0705], ["N", 0.1667, 0.3333, 0.0705], ["N", 0.3333, 0.6667, 0.0705], ["N", 0.3333, 0.1667, 0.0705], ["N", 0.5, 0.5, 0.0705], ["N", 0.6667, 0.8333, 0.0705], ["N", 0.5, 0.0, 0.0705], ["N", 0.6667, 0.3333, 0.0705], ["N", 0.8333, 0.6667, 0.0705], ["N", 0.8333, 0.1667, 0.0705], ["Ga", 0.0, 0.5, 0.1131], ["Ga", 0.1667, 0.8333, 0.1131], ["Ga", 0.0, 0.0, 0.1131], ["Ga", 0.1667, 0.3333, 0.1131], ["Ga", 0.3333, 0.6667, 0.1131], ["Ga", 0.3333, 0.1667, 0.1131], ["Ga", 0.5, 0.5, 0.1131], ["Ga", 0.6667, 0.8333, 0.1131], ["Ga", 0.5, 0.0, 0.1131], ["Ga", 0.6667, 0.3333, 0.1131], ["Ga", 0.8333, 0.6667, 0.1131], ["Ga", 0.8333, 0.1667, 0.1131], ["N", 0.1667, 0.6667, 0.1271], ["N", 0.3333, 1.0, 0.1271], ["N", 0.1667, 0.1667, 0.1271], ["N", 0.3333, 0.5, 0.1271], ["N", 0.5, 0.8333, 0.1271], ["N", 0.5, 0.3333, 0.1271], ["N", 0.6667, 0.6667, 0.1271], ["N", 0.8333, 1.0, 0.1271], ["N", 0.6667, 0.1667, 0.1271], ["N", 0.8333, 0.5, 0.1271], ["N", 0.0, 0.8333, 0.1271], ["N", 1.0, 0.3333, 0.1271], ["Ga", 0.1667, 0.6667, 0.1697], ["Ga", 0.3333, 1.0, 0.1697], ["Ga", 0.1667, 0.1667, 0.1697], ["Ga", 0.3333, 0.5, 0.1697], ["Ga", 0.5, 0.8333, 0.1697], ["Ga", 0.5, 0.3333, 0.1697], ["Ga", 0.6667, 0.6667, 0.1697], ["Ga", 0.8333, 1.0, 0.1697], ["Ga", 0.6667, 0.1667, 0.1697], ["Ga", 0.8333, 0.5, 0.1697], ["Ga", 0.0, 0.8333, 0.1697], ["Ga", 1.0, 0.3333, 0.1697], ["N", 0.0, 0.5, 0.1836], ["N", 0.1667, 0.8333, 0.1836], ["N", 0.0, 0.0, 0.1836], ["N", 0.1667, 0.3333, 0.1836], ["N", 0.3333, 0.6667, 0.1836], ["N", 0.3333, 0.1667, 0.1836], ["N", 0.5, 0.5, 0.1836], ["N", 0.6667, 0.8333, 0.1836], ["N", 0.5, 0.0, 0.1836], ["N", 0.6667, 0.3333, 0.1836], ["N", 0.8333, 0.6667, 0.1836], ["N", 0.8333, 0.1667, 0.1836], ["Ga", 0.0, 0.5, 0.2263], ["Ga", 0.1667, 0.8333, 0.2263], ["Ga", 0.0, 0.0, 0.2263], ["Ga", 0.1667, 0.3333, 0.2263], ["Ga", 0.3333, 0.6667, 0.2263], ["Ga", 0.3333, 0.1667, 0.2263], ["Ga", 0.5, 0.5, 0.2263], ["Ga", 0.6667, 0.8333, 0.2263], ["Ga", 0.5, 0.0, 0.2263], ["Ga", 0.6667, 0.3333, 0.2263], ["Ga", 0.8333, 0.6667, 0.2263], ["Ga", 0.8333, 0.1667, 0.2263], ["N", 0.1667, 0.6667, 0.2402], ["N", 0.3333, 1.0, 0.2402], ["N", 0.1667, 0.1667, 0.2402], ["N", 0.3333, 0.5, 0.2402], ["N", 0.5, 0.8333, 0.2402], ["N", 0.5, 0.3333, 0.2402], ["N", 0.6667, 0.6667, 0.2402], ["N", 0.8333, 1.0, 0.2402], ["N", 0.6667, 0.1667, 0.2402], ["N", 0.8333, 0.5, 0.2402], ["N", 0.0, 0.8333, 0.2402], ["N", 1.0, 0.3333, 0.2402], ["H", 0.3333, 1.0, 0.2624], ["H", 0.1667, 0.1667, 0.2624], ["H", 0.3333, 0.5, 0.2624], ["H", 0.5, 0.8333, 0.2624], ["H", 0.6667, 0.6667, 0.2624], ["H", 0.6667, 0.1667, 0.2624], ["H", 0.8333, 0.5, 0.2624], ["H", 0.0, 0.8333, 0.2624], ["H", 1.0, 0.3333, 0.2624], ["O", 0.0204, 0.6846, 0.9167], ["Ti", 0.9854, 0.5372, 0.8864], ["O", 0.6167, 0.1493, 0.9133], ["Ti", 0.5838, 0.7681, 0.8369], ["O", 0.6784, 0.3148, 0.96], ["O", 0.0439, 0.3312, 0.7016], ["O", 0.1476, 0.5207, 0.9146], ["O", 0.6726, 0.3663, 0.6493], ["O", 0.1588, 0.8073, 0.9625], ["O", 0.7199, 0.7604, 0.7559], ["Ti", 0.0376, 0.2466, 0.8682], ["O", 0.1399, 0.22, 0.7965], ["O", 0.8912, 0.1403, 0.8414], ["O", 0.5407, 0.0076, 0.6512], ["O", 0.1127, 0.965, 0.9159], ["O", 0.1659, 0.8889, 0.7552], ["Ti", 0.0142, 0.0681, 0.8155], ["O", 0.7078, 0.5291, 0.6909], ["O", 0.0668, 0.6465, 0.7731], ["O", 0.8801, 0.6472, 0.7411], ["O", 0.1215, 0.4895, 0.8069], ["Si", 0.0147, 0.4852, 0.7817], ["Ti", 0.5976, 0.5479, 0.9238], ["O", 0.9397, 0.9317, 0.9615], ["Ti", 0.3329, 0.6183, 0.9245], ["O", 0.645, 0.9027, 0.9603], ["Ti", 0.211, 0.0508, 0.8789], ["Si", 0.2986, 0.0374, 0.7431], ["Ti", 0.9297, 0.824, 0.9323], ["Si", 0.0261, 0.6545, 0.9504], ["O", 0.2701, 0.034, 0.7083], ["O", 0.7575, 0.7274, 0.9181], ["Ti", 0.3001, 0.8211, 0.8493], ["O", 0.1502, 0.3439, 0.9597], ["Si", 0.6059, 0.1012, 0.737], ["O", 0.4345, 0.8103, 0.9148], ["Si", 0.7015, 0.338, 0.7808], ["O", 0.8578, 0.4117, 0.7946], ["O", 0.6378, 0.7771, 0.65], ["O", 0.8912, 0.6691, 0.9617], ["O", 0.4443, 0.5491, 0.9105], ["O", 0.6476, 0.4506, 0.7783], ["Ti", 0.8502, 0.4842, 0.6687], ["Ti", 0.0127, 0.3353, 0.9377], ["O", 0.6447, 0.2045, 0.8602], ["O", 0.9157, 0.687, 0.8168], ["O", 0.6052, 0.2188, 0.8049], ["O", 0.7173, 0.7127, 0.847], ["Si", 0.0176, 0.8214, 0.6619], ["O", 0.1773, 0.1952, 0.6925], ["O", 0.0094, 0.4005, 0.7528], ["O", 0.7539, 0.0101, 0.6818], ["O", 0.8008, 0.2184, 0.6513], ["O", 0.3017, 0.1307, 0.9616], ["Si", 0.3001, 0.2649, 0.7868], ["Si", 0.7004, 0.3198, 0.9258], ["O", 0.8736, 0.4266, 0.7042], ["Si", 0.0154, 0.4404, 0.7184], ["O", 0.1592, 0.6575, 0.8652], ["O", 0.0032, 0.2239, 0.9061], ["O", 0.1914, 0.9071, 0.8615], ["Si", 0.5057, 0.1147, 0.8828], ["Ti", 0.6922, 0.8863, 0.7757], ["O", 0.3335, 0.6643, 0.649], ["O", 0.4429, 0.0361, 0.7468], ["O", 0.3792, 0.2499, 0.8151], ["Ti", 0.7453, 0.6645, 0.7218], ["O", 0.0963, 0.1034, 0.8593], ["Ti", 0.0599, 0.725, 0.7298], ["O", 0.628, 0.13, 0.7022], ["Si", 0.6778, 0.0961, 0.6711], ["Si", 0.3048, 0.1668, 0.6878], ["O", 0.216, 0.3836, 0.8561], ["Ti", 0.558, 0.9556, 0.9357], ["Ti", 0.5619, 0.5538, 0.7706], ["O", 0.1229, 0.6096, 0.7169], ["O", 0.3864, 0.6929, 0.8444], ["O", 0.2993, 0.1647, 0.7607], ["O", 0.5595, 0.541, 0.7325], ["O", 0.883, 0.6708, 0.6494], ["O", 0.3437, 0.6452, 0.9621], ["O", 0.7973, 0.8104, 0.6975], ["O", 0.863, 0.3903, 0.9146], ["O", 0.3785, 0.4282, 0.778], ["O", 0.2467, 0.8246, 0.813], ["Ti", 0.5526, 0.4002, 0.6727], ["O", 0.4153, 0.1866, 0.8684], ["O", 0.4628, 0.9691, 0.8643], ["Ti", 0.1901, 0.5207, 0.8433], ["O", 0.6271, 0.4024, 0.9113], ["O", 0.4437, 0.9816, 0.9608], ["O", 0.0196, 0.5173, 0.9634], ["O", 0.3587, 0.186, 0.6539], ["O", 0.9937, 0.5056, 0.6493], ["O", 0.5704, 0.7075, 0.7983], ["Ti", 0.6933, 0.0603, 0.8454], ["Ti", 0.2718, 0.9881, 0.9409], ["O", 0.8624, 0.9865, 0.7921], ["O", 0.0255, 0.7876, 0.6962], ["O", 0.3667, 0.0388, 0.9075], ["O", 0.6577, 0.4632, 0.8367], ["O", 0.1409, 0.3257, 0.6489], ["O", 0.666, 0.9168, 0.8666], ["O", 0.0871, 0.9595, 0.8073], ["O", 0.9915, 0.9471, 0.6518], ["O", 0.4886, 0.4981, 0.6507], ["O", 0.8734, 0.589, 0.8687], ["Si", 0.7931, 0.6191, 0.8415], ["O", 0.6224, 0.9387, 0.815], ["Ti", 0.0835, 0.7985, 0.7968], ["Ti", 0.5368, 0.2803, 0.8337], ["Ti", 0.4306, 0.6213, 0.6719], ["O", 0.5608, 0.5212, 0.961], ["O", 0.3089, 0.4718, 0.693], ["O", 0.1623, 0.8445, 0.6486], ["O", 0.6553, 0.9955, 0.7509], ["Si", 0.6878, 0.846, 0.6822], ["O", 0.5378, 0.7569, 0.6989], ["Si", 0.1666, 0.331, 0.6829], ["O", 0.8646, 0.2111, 0.9593], ["O", 0.6928, 0.2564, 0.7513], ["O", 0.4488, 0.2931, 0.7022], ["O", 0.0041, 0.4056, 0.8628]]}, "definitions": "The barrier for holes is the channel's valence edge less the insulator's, and that for electrons is the insulator's conduction edge less the channel's. By our own rule, the glass's valence edge passes over one filled level for every 20 anions, which in oxides usually puts it 0.2 to 0.7 eV under the highest, and with nitrogen can put it further. Its conduction edge passes over up to as many empty levels that are spread over fewer than ten atoms.", "run_times": ["r²SCAN and HSE06 on the channel's crystal (4 atoms): 11 s on 16 vCPUs (Intel Xeon).", "melt, quench and vibrations of the glass with PET-MAD, 6 runs (105 atoms): 3,016 to 3,149 s each on 4 vCPUs (AMD EPYC).", "r²SCAN relaxation of the glass in the DFT code, 6 runs (105 atoms): 225 to 812 s each on 16 vCPUs (AMD EPYC, Intel Xeon).", "levels of the glass in the DFT code, once with HSE06 and twice with dielectric-dependent PBE0, 6 runs (105 atoms): 251 to 456 s each on 16 vCPUs (AMD EPYC, Intel Xeon).", "melt and quench of the insulator on the channel with PET-MAD, 10 runs (291 atoms): 1,363 to 3,841 s each on 16 vCPUs (AMD EPYC).", "r²SCAN relaxation of the stack in the DFT code, 10 runs (381 atoms): 324 to 1,009 s each on 16 vCPUs (AMD EPYC, Intel Xeon)."]}